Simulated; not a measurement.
{"formula": "MnPtIrO6", "space_group": "P-31c", "property": "relaxed structure and formation energy", "method": {"name": "r²SCAN+U (U = 1.7 eV on Mn)", "program": "our DFT code", "known_error": "On oxides and halides with a U in our tests, it missed measured formation enthalpies by 0.03 eV per atom and volumes by 1% on average. Its competing phases and elements may have used any of our builds. Put on one zero, their energies agreed within 0.13 meV per atom in nine of ten, but about one magnetic run in fifty ended in another state."}, "notes": ["A learned potential took the relaxation's first steps, and DFT finished it. No distortion of lower symmetry was looked for, except any that an order of spins or orbitals brings, so the crystal may be unstable against one.", "The values with spin–orbit coupling rest on a further run, with no atom moved and the spins started along c. All the others leave it out. In our tests on six compounds, our DFT code and VASP differed by 0.01 eV per atom on average in the coupling's effect on the formation energy.", "The hull is built from a list of measured and predicted phases of these elements, in the same method. Most of those were relaxed by a learned potential and then loosely by DFT, which in a few left the potential's cell as it was.", "The energies of the metals with a U, and of O₂, F₂ and Cl₂, each have a shift that is fitted to measured formation enthalpies.", "The formation energy is relative to Mn's fitted energy, fcc Pt, fcc Ir and O₂'s fitted energy.", "Our list of phases has no other structure of this formula, so none was compared.", "The magnetic orders were compared without spin–orbit coupling, which is strong on Ir, and can change which is lowest.", "r²SCAN+U can choose the wrong magnetic order, or give one to a crystal that really has none."], "caution": "Some of these results are doubtful; see the notes after them.", "values": {"formation_energy_eV_per_atom": -1.075, "energy_above_hull_meV_per_atom": 127, "band_gap_eV": 0.0, "states_at_fermi_level_per_eV_per_atom": 0.26, "unenhanced_sommerfeld_coefficient_mJ_per_K2_per_mol_of_atoms": 0.61, "density_g_per_cm3": 8.99, "volume_Å3_per_atom": 11.05, "magnetic_order": "ferrimagnetic", "kind_of_order_is_decided_in_this_method": true, "net_moment_μB_per_formula_unit": 2.0, "formation_energy_with_spin_orbit_eV_per_atom": -1.1, "band_gap_with_spin_orbit_eV": 0.0, "states_at_fermi_level_with_spin_orbit_per_eV_per_atom": 0.22, "dimensions_of_bonding": 3, "is_polar": false, "nearest_neighbours_Å": {"Ir–O": 1.95, "Pt–O": 2.0, "Mn–O": 2.12}, "neighbours": {"Mn": "6 O at 2.12 Å [MnO₆ octahedron, angles 86 to 94°]", "Pt": "6 O at 2.00 Å [PtO₆ octahedron, angles 82 to 94°]", "Ir": "6 O at 1.95 Å [IrO₆ octahedron, angles 84 to 93°]", "O": "1 Ir at 1.95 Å, 1 Pt at 2.00 Å and 1 Mn at 2.12 Å"}, "shortest_distances_of_other_pairs_Å": {"Pt–Ir": 2.96, "Mn–Pt": 3.68, "Mn–Ir": 3.68}, "lowest_mixture_of_other_formulas": [{"formula": "IrO2", "space_group": "P4_2/mnm", "share_of_atoms": 0.333, "formation_energy_eV_per_atom": -1.048, "structure_is_from": "the Materials Project"}, {"formula": "MnO2", "space_group": "P4_2/mnm", "share_of_atoms": 0.333, "formation_energy_eV_per_atom": -1.836, "structure_is_from": "the Materials Project"}, {"formula": "PtO2", "space_group": "Pnnm", "share_of_atoms": 0.333, "formation_energy_eV_per_atom": -0.724, "structure_is_from": "the Materials Project"}], "energy_above_that_mixture_meV_per_atom": 127}, "structure": {"cell": {"a": 5.12, "c": 8.762}, "sites": [["Mn", "2b", 0, 0, 0], ["Pt", "2c", "1/3", "2/3", 0.25], ["Ir", "2d", "2/3", "1/3", 0.25], ["O", "12i", 0.0072, 0.3537, 0.629]], "relaxed_in": "r²SCAN+U (U = 1.7 eV on Mn)", "before_relaxation": {"source": "a calculated one from the Alexandria database", "space_group": "P-31c", "cell": {"a": 5.201, "c": 9.02}, "sites": [["Mn", "2b", 0, 0, 0], ["Pt", "2c", "1/3", "2/3", 0.25], ["Ir", "2d", "2/3", "1/3", 0.25], ["O", "12i", 0.0073, 0.3568, 0.6309]]}}, "notes_on_the_results": {"notes": ["The states at the Fermi level are averaged over about 0.1 eV. Its bands overlap so little that this average may be what gives it most of them, so they and the Sommerfeld coefficient are only rough.", "Through its 6 O, Mn shares corners with 6 Pt and 6 Ir. Through its 6 O, Pt shares edges with 3 Ir, and corners with 6 Mn. Through its 6 O, Ir shares edges with 3 Pt, and corners with 6 Mn.", "Occupations of the d shells' natural orbitals, out of 1 for each spin, with U = 1.7 eV on Mn: Mn, majority 0.99 × 2, 0.98, 0.88 × 2 and minority 0.12 × 2, 0.05, 0.03 × 2.", "The electrons with a U may settle in several states, and this is the lowest that a search found in this cell.", "It has no gap, as the valence and conduction bands overlap, by at least 0.12 eV.", "With spin–orbit coupling it has no gap, as the valence and conduction bands, of both spins together, overlap by at least 0.09 eV. Without it there is none, as they overlap by at least 0.12 eV. The two overlaps come from different k-points, so a change in them needn't all be the coupling's.", "The crystal comes out as a metal with its U, which suits insulators: a U favours moments, and an order of charges or orbitals that would open a gap can be missed."]}, "run_times": {"relaxation_and_ground_state": ["The learned potential PET-OMat, first guess at the structure, which DFT may not use (18 atoms): 7 s on 4 vCPUs (Intel Xeon).", "Our DFT code, r²SCAN+U single point, 19 runs (18 atoms, spin-polarised): from 12 s (75 k-points, light settings) to 73 s (48 k-points) on 4 vCPUs (Intel Xeon), summing to 13 min.", "Our DFT code, r²SCAN+U single point, 13 runs (spin-polarised): from 5 s (18 atoms, 192 k-points, light settings) to 2.6 min (36 atoms, 224 k-points) on 16 vCPUs, summing to 8.2 min.", "Our DFT code, r²SCAN+U search for the lowest filling of the orbitals, 2 runs (18 atoms, 18 k-points, spin-polarised, light settings): 23 to 65 s each on 4 vCPUs (Intel Xeon).", "Our DFT code, r²SCAN+U relaxation (18 atoms, 245 k-points, spin-polarised, 6 steps): 4.9 min on 16 vCPUs (Intel Xeon).", "Our DFT code, r²SCAN+U single point (18 atoms, 144 k-points, spin-polarised, light settings): 6.4 min on 4 vCPUs (Intel Xeon).", "Our DFT code, r²SCAN+U relaxation, 2 runs (spin-polarised, 7 steps): 31 s (36 atoms, 90 k-points) and 93 s (72 atoms, 60 k-points) on 16 vCPUs (AMD EPYC).", "Our DFT code, r²SCAN+U single point with band energies, 5 runs (18 atoms, 600 k-points, spin-polarised): from 12 s (bands at 40 k-points) to 51 s (bands at 36 k-points) on 16 vCPUs, summing to 2.8 min.", "Our DFT code, r²SCAN+U single point with density of states (18 atoms, 144 k-points, 1,152-point k-mesh for the density of states, spin-polarised): 19 s on 16 vCPUs (Intel Xeon).", "Our DFT code, r²SCAN+U+SOC single point with density of states (18 atoms, 144 k-points, 1,152-point k-mesh for the density of states): 97 s on 16 vCPUs (Intel Xeon).", "Our DFT code, r²SCAN+U+SOC single point with band energies (18 atoms, 144 k-points, bands at 19 k-points): 19 s on 16 vCPUs (AMD EPYC).", "Together these used 6.8 vCPU-hours."]}}